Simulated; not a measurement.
{"formula": "C13H19Cl2NO", "space_group": "P-1", "property": "electric field gradients and quadrupole couplings", "method": {"name": "r²SCAN+rVV10", "program": "dft", "known_error": "In our tests on 74 crystals, 83 quadrupole couplings of various elements lay typically 10% from the measured ones, and within 25% four times in five, though small ones can be far off."}, "notes": ["The gradients are for atoms at rest. Vzz is the tensor's principal value of largest size. A coupling is the size of eQVzz/h, for the isotope's tabulated quadrupole moment Q (Stone, IAEA, INDC(NDS)-0833, 2021). A site's number counts its element's sites in the structure's order.", "Our tests had no ²H, and no ¹⁴N in a molecule. Where water or a CH₃, NH₃ or NH₄ group turns, a measured coupling is an average, and can be far smaller.", "The remaining notes are on the crystal's structure and ground state.", "In a crystal of molecules, the gap in r²SCAN+rVV10 was typically 35 to 45% narrower than by G₀W₀ in our tests."], "caution": "Some of these results are doubtful; see the notes after them.", "values": {"sites": {"C1": {"Vzz_1e21_V_per_m2": 3.58, "asymmetry": 0.17}, "C2": {"Vzz_1e21_V_per_m2": -3.44, "asymmetry": 0.56}, "C3": {"Vzz_1e21_V_per_m2": 3.05, "asymmetry": 0.26}, "C4": {"Vzz_1e21_V_per_m2": 1.06, "asymmetry": 0.18}, "C5": {"Vzz_1e21_V_per_m2": 3.2, "asymmetry": 0.08}, "C6": {"Vzz_1e21_V_per_m2": 2.2, "asymmetry": 0.51}, "C7": {"Vzz_1e21_V_per_m2": 2.87, "asymmetry": 0.18}, "C8": {"Vzz_1e21_V_per_m2": 3.24, "asymmetry": 0.34}, "C9": {"Vzz_1e21_V_per_m2": 1.44, "asymmetry": 0.27}, "C10": {"Vzz_1e21_V_per_m2": 4.84, "asymmetry": 0.1}, "C11": {"Vzz_1e21_V_per_m2": 3.8, "asymmetry": 0.07}, "C12": {"Vzz_1e21_V_per_m2": 0.69, "asymmetry": 0.41}, "C13": {"Vzz_1e21_V_per_m2": 0.88, "asymmetry": 0.19}, "H1": {"Vzz_1e21_V_per_m2": 2.69, "asymmetry": 0.04, "isotope": "2H", "quadrupole_coupling_size_MHz": 0.186, "highest_NQR_line_MHz": 0.141}, "H2": {"Vzz_1e21_V_per_m2": 2.77, "asymmetry": 0.08, "isotope": "2H", "quadrupole_coupling_size_MHz": 0.191, "highest_NQR_line_MHz": 0.147}, "H3": {"Vzz_1e21_V_per_m2": 2.85, "asymmetry": 0.04, "isotope": "2H", "quadrupole_coupling_size_MHz": 0.197, "highest_NQR_line_MHz": 0.15}, "H4": {"Vzz_1e21_V_per_m2": 2.55, "asymmetry": 0.08, "isotope": "2H", "quadrupole_coupling_size_MHz": 0.176, "highest_NQR_line_MHz": 0.136}, "H5": {"Vzz_1e21_V_per_m2": 2.72, "asymmetry": 0.04, "isotope": "2H", "quadrupole_coupling_size_MHz": 0.188, "highest_NQR_line_MHz": 0.143}, "H6": {"Vzz_1e21_V_per_m2": 2.89, "asymmetry": 0.06, "isotope": "2H", "quadrupole_coupling_size_MHz": 0.2, "highest_NQR_line_MHz": 0.153}, "H7": {"Vzz_1e21_V_per_m2": 2.81, "asymmetry": 0.04, "isotope": "2H", "quadrupole_coupling_size_MHz": 0.194, "highest_NQR_line_MHz": 0.147}, "H8": {"Vzz_1e21_V_per_m2": 2.72, "asymmetry": 0.04, "isotope": "2H", "quadrupole_coupling_size_MHz": 0.188, "highest_NQR_line_MHz": 0.143}, "H9": {"Vzz_1e21_V_per_m2": 2.76, "asymmetry": 0.04, "isotope": "2H", "quadrupole_coupling_size_MHz": 0.191, "highest_NQR_line_MHz": 0.145}, "H10": {"Vzz_1e21_V_per_m2": 2.88, "asymmetry": 0.06, "isotope": "2H", "quadrupole_coupling_size_MHz": 0.199, "highest_NQR_line_MHz": 0.152}, "H11": {"Vzz_1e21_V_per_m2": 2.82, "asymmetry": 0.05, "isotope": "2H", "quadrupole_coupling_size_MHz": 0.195, "highest_NQR_line_MHz": 0.149}, "H12": {"Vzz_1e21_V_per_m2": 2.8, "asymmetry": 0.03, "isotope": "2H", "quadrupole_coupling_size_MHz": 0.193, "highest_NQR_line_MHz": 0.147}, "H13": {"Vzz_1e21_V_per_m2": 2.12, "asymmetry": 0.07, "isotope": "2H", "quadrupole_coupling_size_MHz": 0.146, "highest_NQR_line_MHz": 0.112}, "H14": {"Vzz_1e21_V_per_m2": 2.74, "asymmetry": 0.04, "isotope": "2H", "quadrupole_coupling_size_MHz": 0.189, "highest_NQR_line_MHz": 0.144}, "H15": {"Vzz_1e21_V_per_m2": 2.76, "asymmetry": 0.05, "isotope": "2H", "quadrupole_coupling_size_MHz": 0.191, "highest_NQR_line_MHz": 0.146}, "H16": {"Vzz_1e21_V_per_m2": 2.77, "asymmetry": 0.03, "isotope": "2H", "quadrupole_coupling_size_MHz": 0.192, "highest_NQR_line_MHz": 0.145}, "H17": {"Vzz_1e21_V_per_m2": 2.73, "asymmetry": 0.04, "isotope": "2H", "quadrupole_coupling_size_MHz": 0.188, "highest_NQR_line_MHz": 0.143}, "H18": {"Vzz_1e21_V_per_m2": 2.78, "asymmetry": 0.03, "isotope": "2H", "quadrupole_coupling_size_MHz": 0.192, "highest_NQR_line_MHz": 0.145}, "H19": {"Vzz_1e21_V_per_m2": 2.67, "asymmetry": 0.1, "isotope": "2H", "quadrupole_coupling_size_MHz": 0.184, "highest_NQR_line_MHz": 0.143}, "O": {"Vzz_1e21_V_per_m2": -17.3, "asymmetry": 0.28, "isotope": "17O", "quadrupole_coupling_size_MHz": 10.7, "highest_NQR_line_MHz": 3.15}, "N": {"Vzz_1e21_V_per_m2": 2.8, "asymmetry": 0.81, "isotope": "14N", "quadrupole_coupling_size_MHz": 1.38, "highest_NQR_line_MHz": 1.32}, "Cl1": {"Vzz_1e21_V_per_m2": 35.4, "asymmetry": 0.12, "Vzz_axis": "towards a neighbouring C", "isotope": "35Cl", "quadrupole_coupling_size_MHz": 70.0, "highest_NQR_line_MHz": 35.1}, "Cl2": {"Vzz_1e21_V_per_m2": 1.78, "asymmetry": 0.59, "Vzz_axis": "at 18° to the line to its nearest atom, an H", "isotope": "35Cl", "quadrupole_coupling_size_MHz": 3.52, "highest_NQR_line_MHz": 1.86}}}, "structure": {"cell": {"a": 7.624, "b": 7.918, "c": 11.505, "alpha": 81.37, "beta": 77.85, "gamma": 89.48}, "sites": [["C", "2i", 0.0229, 0.0231, 0.2491], ["C", "2i", 0.0827, 0.1995, 0.5377], ["C", "2i", 0.0963, 0.8072, 0.4012], ["C", "2i", 0.1368, 0.3858, 0.8137], ["C", "2i", 0.1482, 0.92, 0.2949], ["C", "2i", 0.1565, 0.9856, 0.6899], ["C", "2i", 0.2098, 0.0974, 0.5814], ["C", "2i", 0.2347, 0.7483, 0.85], ["C", "2i", 0.2536, 0.832, 0.9586], ["C", "2i", 0.2947, 0.8802, 0.7371], ["C", "2i", 0.3218, 0.469, 0.7639], ["C", "2i", 0.3372, 0.5566, 0.6351], ["C", "2i", 0.468, 0.3375, 0.7717], ["H", "2i", 0.0283, 0.4755, 0.8087], ["H", "2i", 0.0695, 0.1123, 0.1676], ["H", "2i", 0.1198, 0.2869, 0.7604], ["H", "2i", 0.0972, 0.7023, 0.8601], ["H", "2i", 0.1252, 0.3269, 0.9071], ["H", "2i", 0.1927, 0.7255, 0.4373], ["H", "2i", 0.1691, 0.9437, 0.9641], ["H", "2i", 0.2136, 0.7412, 0.0413], ["H", "2i", 0.2302, 0.6478, 0.628], ["H", "2i", 0.2877, 0.9305, 0.2486], ["H", "2i", 0.3479, 0.101, 0.5322], ["H", "2i", 0.3209, 0.4593, 0.5801], ["H", "2i", 0.3331, 0.528, 0.932], ["H", "2i", 0.3931, 0.8727, 0.9493], ["H", "2i", 0.3984, 0.6028, 0.259], ["H", "2i", 0.4536, 0.2415, 0.7152], ["H", "2i", 0.4557, 0.2743, 0.8643], ["H", "2i", 0.467, 0.6218, 0.5992], ["H", "2i", 0.4857, 0.6382, 0.8249], ["O", "2i", 0.4544, 0.9002, 0.6923], ["N", "2i", 0.3523, 0.5975, 0.8444], ["Cl", "2i", 0.1454, 0.336, 0.4025], ["Cl", "2i", 0.2708, 0.3716, 0.0943]], "relaxed_in": "r²SCAN+rVV10", "starting_structure": "a measured one from the Crystallography Open Database"}, "ground_state": {"method": "r²SCAN+rVV10", "program": "dft", "energy_above_hull_meV_per_atom": 141, "magnetic_order": "none"}, "notes_on_the_results": {"notes": ["By Löwdin's projections, Cl1's p orbital along the axis of Vzz holds 1.26 electrons, and the two across it 1.93 each on average; Cl2's p orbital along the axis of Vzz holds 1.86 electrons, and the two across it 1.92 each on average. These counts move charge from anions to cations, so they compare only between sites with like neighbours, and to about 0.03 electron. In our tests such counts followed large changes of a gradient, but not always those of about 10%.", "Where the asymmetry is near 1, Vzz's sign and axis say little.", "The remaining notes are on the crystal's structure and ground state.", "Its volume ends 8% smaller than in the measured structure from which it began. The calculation leaves out thermal and zero-point expansion."]}, "run_times": {"this_property": ["r²SCAN+rVV10 single point with electric field gradients (72 atoms, 72 k-points): 33 s on 16 vCPUs (AMD EPYC).", "r²SCAN+rVV10 single point (72 atoms, 72 k-points): 43 s on 16 vCPUs (AMD EPYC).", "Together these used 20 vCPU-minutes."]}}